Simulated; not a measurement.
{"step": "Rh(CH3C(O)CHC(CH2)O)(acac)* → Rh(acac)* + CH3C(O)CHC(CH2)O*", "abbreviations": {"acac": "acetylacetonate, C5H7O2"}, "face": "Rh(211)", "about": "Part of a network of reactions for the thermal atomic layer deposition of Rh on itself. The slab was cut from the crystal at rev-vdW-DF2's lattice (a = 3.811 Å), and is 8.4 Å thick, with its lowest 50% of atoms held. It has (111) terraces three atoms wide, between (100) steps. In rev-vdW-DF2's tests of this slab with Cl, CO and an adatom, a finer k-mesh than the energies' moved an energy of adsorption by up to 0.02 eV (1.3%), a wider cell (where the site was the same) by 0.006 eV (0.4%), and more held layers by 0.03 eV (1.7%), where the percentages are of those energies' mean size. The clean slab has no moment in rev-vdW-DF2, but r²SCAN+rVV10 has a magnetic state that is 2 meV an atom lower, which isn't used.", "method": "Plane-wave PAW DFT in our DFT code. rev-vdW-DF2 made the structures and vibrations, from starts that learned potentials proposed, and r²SCAN+rVV10, optB88-vdW and RPBE are single points on those structures. optB88-vdW is close kin to rev-vdW-DF2, so their agreement shows little, and RPBE has no dispersion, so it binds large fragments too weakly. A star marks what is adsorbed. Each fragment is alone in its cell on a clean face, where a film that grows is crowded and rough. Energies are electronic, with no zero-point energy unless they say so. The slab is Rh120, with its lowest 60 atoms held, in a cell of 1.78 nm² by 25 Å, with a dipole correction. Its k-mesh is 2×2 shifted for structures and 2×2 shifted for energies, which are extrapolated from a Gaussian smearing of 0.2 eV. Each energy had a search for lower electronic states. rev-vdW-DF2's also tested for a magnet, and the other methods have spin only where it found one. Wavenumbers are with the slab held still, so by the reduced mass the stretch of a bond to one of its atoms is too low, by up to about half where that atom is much the lighter. Reactants and products are each at their lowest found, and apart, from runs that aren't among those timed here. Atoms count as bonded within 1.22 times the sum of their covalent radii plus 0.1 Å, and hollows of different stacking aren't told apart.", "search": "The learned potential PET-MAD began 32 scans, and refined the lowest, which it also tried at 24 other places. Another learned potential climbed from 32 copies of the lowest tops. DFT tried 4 of the lowest paths, and a lower one may exist. Moves between sites and conformers are taken to be faster than the step. One calculator jumped between all these structures, which is the likely cause of any warning on its trajectory's energy.", "known_errors": ["Against 15 barriers of small molecules on Ru, Rh, Ir and NiAl, derived from measurements (three are those of functionals that match molecular beams, one of them RPBE), the mean absolute error was 0.41 eV (46% of the mean size) in rev-vdW-DF2, 0.50 (55%) in r²SCAN+rVV10, 0.35 (39%) in optB88-vdW and 0.16 (18%) in RPBE. On average rev-vdW-DF2 put the 7 from the gas 0.56 eV (77%) too low, the 5 splittings on the surface 0.29 eV (31%) too low and the 3 recombinations 0.28 eV (22%) too high. In rev-vdW-DF2, 29 differences between them of over 0.2 eV (0.87 on average) were 58% off, and 86% had the right sign. So rev-vdW-DF2 missed our pass mark (0.2 eV and 25%, with differences under 50% off and 85% right in sign). RPBE met it. Trends between faces are barely tested. No measured case had a halogen, a precursor or a large ligand, or was on Mo or a silicide.", "In all 26 whole reactions that were checked against tabulated enthalpies (of metal halides, carbonyls and RuO₄), all four methods put the way from the gaseous precursor to the film too far uphill, by a mean 1.6 to 1.9 eV a molecule (47% to 57% of the mean size). Their spread doesn't show this error, and how it's shared among the steps is unknown.", "A random 162 steps were searched again on PET-MAD alone, about three times as hard and from another seed. In rev-vdW-DF2 its top was over 0.1 eV lower (about 14% of a typical barrier) in 24, and that much higher in 11. Only 10 of the lower ones were converged saddles that lead to the products, and those were at most 0.5 eV lower.", "As a test of the program alone, VASP made r²SCAN+rVV10 single points on the same structures for 1099 steps of smaller fragments without spin. Its barriers differed from our DFT code's by a mean 0.004 eV (0.6% of their mean size), and by at most 0.03."], "outcome": "The top is a saddle that was converged on DFT's forces, with a negative curvature along its mode. DFT relaxations from its two sides gave the structures before and after it. Those could stop at 0.05 eV/Å, so either may be a shelf and no true minimum.", "top_above_the_reactants_eV": {"rev-vdW-DF2": 0.9, "r²SCAN+rVV10": 0.91, "optB88-vdW": 0.89, "RPBE": 0.96, "range": "0.07 eV, 8% of their mean size (0.02 eV without RPBE)"}, "reaction_energy_eV": {"rev-vdW-DF2": -0.23, "r²SCAN+rVV10": -0.2, "optB88-vdW": -0.18, "RPBE": -0.36, "range": "0.18 eV, 74% of their mean size (0.05 eV without RPBE)", "signs": "agree"}, "rates": {"about": "By transition-state theory, at kT/h over the highest in free energy of the top and the two sides, with no tunnelling, diffusion or count of equivalent paths. Where two fragments meet, a constant is per site, and is to be multiplied by both coverages. The adsorbate's atoms vibrate harmonically on a rigid slab, with imaginary modes and those under 50 cm⁻¹ raised to that, which understates the entropy of what is loosely bound.", "°C": [200, 300, 400], "forward": {"rev-vdW-DF2_zero_point_change_to_the_top_eV": -0.01, "rev-vdW-DF2_prefactor_over_the_top_at_300_°C_per_s": "1.0e+12", "log10_rate_constant_per_s": {"rev-vdW-DF2": [2.5, 4.2, 5.4], "r²SCAN+rVV10": [2.5, 4.1, 5.3], "optB88-vdW": [2.7, 4.3, 5.5], "RPBE": [1.9, 3.7, 4.9], "range": [0.8, 0.6, 0.6], "range_without_RPBE": [0.2, 0.2, 0.2]}}, "backward": {"rev-vdW-DF2_zero_point_change_to_the_top_eV": -0.04, "rev-vdW-DF2_prefactor_over_the_top_at_300_°C_per_s": "3.4e+12", "log10_rate_constant_per_s": {"rev-vdW-DF2": [0.8, 2.9, 4.3], "r²SCAN+rVV10": [1.0, 3.1, 4.5], "optB88-vdW": [1.5, 3.4, 4.8], "RPBE": [-1.2, 1.3, 3.0], "range": [2.7, 2.1, 1.8], "range_without_RPBE": [0.7, 0.5, 0.5]}}}, "in_rev-vdW-DF2": {"apart": {"Rh(CH3C(O)CHC(CH2)O)(acac)*": "Rh to 5 Rh; C to 1 Rh (×5); O to 1 Rh (×3)", "Rh(acac)*": "Rh to 5 Rh; C to 1 Rh (×2); O to 1 Rh", "CH3C(O)CHC(CH2)O*": "C to 1 Rh (×4); O to 1 Rh (×2)"}, "along_the_path": {"before": {"eV_against_the_top_on_the_structures_mesh": 0.0, "parting_Rh1–O6_Å": 2.2, "bonded": "Rh to 4 Rh; C to 1 Rh (×6); O to 1 Rh (×3)"}, "top": {"eV_against_the_top_on_the_structures_mesh": 0.0, "parting_Rh1–O6_Å": 2.32, "bonded": "Rh to 4 Rh; C to 1 Rh (×6); O to 1 Rh (×3)"}, "after": {"eV_against_the_top_on_the_structures_mesh": -0.89, "parting_Rh1–O6_Å": 3.42, "bonded": "Rh to 5 Rh; C to 1 Rh (×5); O to 1 Rh (×3)"}}, "at_the_top": {"bonds_to_the_slab_Å": {"Rh1–Rh(s)": [2.57, 2.59, 2.88, 3.03], "C2–Rh(s)": [2.15], "O6–Rh(s)": [2.14], "C7–Rh(s)": [2.15], "C9–Rh(s)": [2.37], "O14–Rh(s)": [2.01], "C19–Rh(s)": [2.28], "C21–Rh(s)": [2.17], "C23–Rh(s)": [2.21], "O28–Rh(s)": [2.15]}, "own_bonds_Å": {"C2–C5": 1.45, "Rh1–O6": 2.32, "C5–O6": 1.31, "C5–C7": 1.46, "C7–C9": 1.44, "C9–C10": 1.51, "C9–O14": 1.31, "C15–C19": 1.51, "Rh1–O20": 1.97, "C19–O20": 1.31, "C19–C21": 1.44, "C21–C23": 1.46, "C23–C24": 1.51, "Rh1–O28": 2.2, "C23–O28": 1.33}, "bader_charge_e": -0.81, "bader_charges_e": {"Rh1": 0.63, "C2": -0.11, "C5": 0.68, "O6": -1.09, "C7": -0.11, "C9": 0.65, "C10": 0.02, "O14": -1.02, "C15": 0.01, "C19": 0.63, "O20": -1.01, "C21": -0.1, "C23": 0.58, "C24": 0.03, "O28": -1.0}, "work_function_eV": {"clean": 5.14, "with_it": 4.45}, "d_band_centre_of_the_bonded_atoms_when_clean_eV": -1.74, "largest_move_of_a_slab_atom_Å": 0.14, "wavenumbers_cm-1": "31i 57 67 72 80 92 107 112 130 142 164 174 176 182 193 198 232 249 261 265 290 308 342 353 366 373 398 419 425 466 529 538 554 603 630 642 706 786 800 850 858 870 902 913 963 978 981 990 993 998 1001 1126 1132 1195 1201 1289 1292 1313 1319 1336 1346 1347 1391 1402 1407 1408 1414 1417 1419 1427 1430 2909 2920 2931 2969 2975 2996 2996 2998 3033 3035 3040 3047 3059", "structure_Å": "Rh1 0.00 0.00 1.04; C2 0.12 4.39 1.43; H3 -0.91 4.01 1.43; H4 0.26 5.32 1.99; C5 1.14 3.37 1.64; O6 0.89 2.11 1.41; C7 2.47 3.80 2.07; H8 2.52 4.79 2.53; C9 3.67 3.00 2.18; C10 4.90 3.61 2.79; H11 5.00 3.26 3.83; H12 5.79 3.28 2.23; H13 4.87 4.71 2.78; O14 3.70 1.69 2.02; C15 -0.66 -3.93 2.60; H16 0.13 -4.40 1.99; H17 -0.26 -3.78 3.61; H18 -1.53 -4.59 2.67; C19 -1.03 -2.58 2.01; O20 0.02 -1.86 1.71; C21 -2.37 -2.09 2.15; H22 -3.09 -2.78 2.61; C23 -2.78 -0.69 2.20; C24 -4.08 -0.36 2.89; H25 -3.94 -0.42 3.98; H26 -4.87 -1.07 2.59; H27 -4.40 0.66 2.63; O28 -1.92 0.32 2.07; Rh(s) -0.56 0.39 -1.46; Rh(s) 1.30 2.13 -0.69; Rh(s) 1.87 -0.51 -0.65; Rh(s) -2.72 0.00 0.10; Rh(s) 0.71 4.80 -0.60; Rh(s) 3.20 3.94 0.05; Rh(s) 3.76 1.27 0.06; Rh(s) -2.23 -2.73 0.08"}}, "notes": ["Whatever has over nine atoms other than H is in a wider cell than the rest. Each energy is taken against its own cell's clean slab."], "run_times": ["a search for a fragment's poses with the learned potential PET-MAD (148 atoms): 1,260 s on 16 vCPUs (Intel Xeon).", "a search for a step's saddles with the learned potential PET-MAD (148 atoms): 2,152 s on 16 vCPUs (AMD EPYC).", "rev-vdW-DF2 search for a saddle and its ends in our DFT code, with the learned potential PET-MAD choosing the steps, 2 runs (148 atoms): 2,877 to 13,590 s each on 16 vCPUs (Intel Xeon).", "rev-vdW-DF2 relaxation of a slab in our DFT code (120 atoms): 124 s on 16 vCPUs (AMD EPYC).", "rev-vdW-DF2 single point on a slab in our DFT code, with a search for lower electronic states, 3 runs (120 to 148 atoms): 351 to 1,886 s each on 16 vCPUs (Intel Xeon).", "r²SCAN+rVV10 single point on a slab in our DFT code, with a search for lower electronic states, 2 runs (120 to 148 atoms): 295 to 519 s each on 16 vCPUs (AMD EPYC).", "optB88-vdW single point on a slab in our DFT code, with a search for lower electronic states, 2 runs (120 to 148 atoms): 85 to 143 s each on 16 vCPUs (AMD EPYC, Intel Xeon).", "RPBE single point on a slab in our DFT code, with a search for lower electronic states, 2 runs (120 to 148 atoms): 91 to 174 s each on 16 vCPUs (AMD EPYC, Intel Xeon).", "searches for saddles and their ends with a learned potential, and not DFT (148 atoms): 39 s on one shared H100.", "rev-vdW-DF2 force constants of an adsorbate by finite differences in our DFT code, 5 runs (148 atoms): 1,498 to 2,272 s each on 16 vCPUs (AMD EPYC, Intel Xeon)."]}